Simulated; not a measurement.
{"step": "SiHF2* → SiF2* + H*", "face": "Mo(110)", "about": "Part of a network of reactions for the thermal atomic layer deposition of Mo on itself. The slab was cut from the crystal at rev-vdW-DF2's lattice (a = 3.149 Å), and is 6.7 Å thick, with its lowest 50% of atoms held. In rev-vdW-DF2's tests of this slab with Cl, CO and an adatom, a finer k-mesh than the energies' moved an energy of adsorption by up to 0.03 eV (1.5%), a wider cell (where the site was the same) by 0.02 eV (0.8%), and more held layers by 0.02 eV (0.9%), where the percentages are of those energies' mean size. ", "method": "Plane-wave PAW DFT in our DFT code. rev-vdW-DF2 made the structures and vibrations, from starts that learned potentials proposed, and r²SCAN+rVV10, optB88-vdW and RPBE are single points on those structures. optB88-vdW is close kin to rev-vdW-DF2, so their agreement shows little, and RPBE has no dispersion, so it binds large fragments too weakly. A star marks what is adsorbed. Each fragment is alone in its cell on a clean face, where a film that grows is crowded and rough. Energies are electronic, with no zero-point energy unless they say so. The slab is Mo64, with its lowest 32 atoms held, in a cell of 1.12 nm² by 22.5 Å, with a dipole correction. Its k-mesh is 2×2 shifted for structures and 3×3 for energies, which are extrapolated from a Gaussian smearing of 0.2 eV. Each energy had a search for lower electronic states. rev-vdW-DF2's also tested for a magnet, and the other methods have spin only where it found one. Wavenumbers are with the slab held still, so by the reduced mass the stretch of a bond to one of its atoms is too low, by up to about half where that atom is much the lighter. Reactants and products are each at their lowest found, and apart, from runs that aren't among those timed here. Atoms count as bonded within 1.22 times the sum of their covalent radii plus 0.1 Å, and hollows of different stacking aren't told apart.", "search": "The learned potential PET-MAD began 18 scans and 40 guesses with the bonds half made, and refined the lowest, which it also tried at 24 other places. DFT tried 3 of the lowest paths, and a lower one may exist. Moves between sites and conformers are taken to be faster than the step. One calculator jumped between all these structures, which is the likely cause of any warning on its trajectory's energy.", "known_errors": ["Against 15 barriers of small molecules on Ru, Rh, Ir and NiAl, derived from measurements (three are those of functionals that match molecular beams, one of them RPBE), the mean absolute error was 0.41 eV (46% of the mean size) in rev-vdW-DF2, 0.50 (55%) in r²SCAN+rVV10, 0.35 (39%) in optB88-vdW and 0.16 (18%) in RPBE. On average rev-vdW-DF2 put the 7 from the gas 0.56 eV (77%) too low, the 5 splittings on the surface 0.29 eV (31%) too low and the 3 recombinations 0.28 eV (22%) too high. In rev-vdW-DF2, 29 differences between them of over 0.2 eV (0.87 on average) were 58% off, and 86% had the right sign. So rev-vdW-DF2 missed our pass mark (0.2 eV and 25%, with differences under 50% off and 85% right in sign). RPBE met it. Trends between faces are barely tested. No measured case had a halogen, a precursor or a large ligand, or was on Mo or a silicide.", "A random 162 steps were searched again on PET-MAD alone, about three times as hard and from another seed. In rev-vdW-DF2 its top was over 0.1 eV lower (about 14% of a typical barrier) in 24, and that much higher in 11. Only 10 of the lower ones were converged saddles that lead to the products, and those were at most 0.5 eV lower.", "As a test of the program alone, VASP made r²SCAN+rVV10 single points on the same structures for 1099 steps of smaller fragments without spin. Its barriers differed from our DFT code's by a mean 0.004 eV (0.6% of their mean size), and by at most 0.03."], "outcome": "The top is a saddle that was converged on DFT's forces, with a negative curvature along its mode. DFT relaxations from its two sides gave the structures before and after it. Those could stop at 0.05 eV/Å, so either may be a shelf and no true minimum.", "top_above_the_reactants_eV": {"rev-vdW-DF2": 0.07, "r²SCAN+rVV10": 0.08, "optB88-vdW": 0.1, "RPBE": 0.1, "range": "0.03 eV, of values near zero (0.03 eV without RPBE)"}, "reaction_energy_eV": {"rev-vdW-DF2": -0.11, "r²SCAN+rVV10": -0.12, "optB88-vdW": -0.09, "RPBE": -0.09, "range": "0.03 eV, 29% of their mean size (0.03 eV without RPBE)", "signs": "agree"}, "rates": {"about": "By transition-state theory, at kT/h over the highest in free energy of the top and the two sides, with no tunnelling, diffusion or count of equivalent paths. Where two fragments meet, a constant is per site, and is to be multiplied by both coverages. The adsorbate's atoms vibrate harmonically on a rigid slab, with imaginary modes and those under 50 cm⁻¹ raised to that, which understates the entropy of what is loosely bound.", "°C": [200, 300, 400], "forward": {"rev-vdW-DF2_zero_point_change_to_the_top_eV": -0.07, "rev-vdW-DF2_prefactor_over_the_top_at_300_°C_per_s": "1.0e+13", "log10_rate_constant_per_s": {"rev-vdW-DF2": [12.9, 13.0, 13.0], "r²SCAN+rVV10": [12.8, 12.9, 13.0], "optB88-vdW": [12.7, 12.8, 12.9], "RPBE": [12.6, 12.8, 12.8], "range": [0.3, 0.2, 0.2], "range_without_RPBE": [0.2, 0.2, 0.1]}}, "backward": {"rev-vdW-DF2_zero_point_change_to_the_top_eV": -0.04, "rev-vdW-DF2_prefactor_over_the_top_at_300_°C_per_s": "6.5e+12", "log10_rate_constant_per_s": {"rev-vdW-DF2": [11.2, 11.5, 11.8], "r²SCAN+rVV10": [11.0, 11.4, 11.7], "optB88-vdW": [11.2, 11.5, 11.7], "RPBE": [11.2, 11.5, 11.7], "range": [0.2, 0.1, 0.1], "range_without_RPBE": [0.2, 0.1, 0.1]}}}, "in_rev-vdW-DF2": {"apart": {"SiHF2*": "Si to 3 Mo; H to 1 Mo; F to 1 Mo", "SiF2*": "Si to 3 Mo; F to 1 Mo", "H*": "H to 3 Mo"}, "along_the_path": {"before": {"eV_against_the_top_on_the_structures_mesh": -0.06, "parting_Si2–H3_Å": 1.69, "bonded": "F to 1 Mo; Si to 3 Mo; H to 1 Mo"}, "top": {"eV_against_the_top_on_the_structures_mesh": 0.0, "parting_Si2–H3_Å": 2.04, "bonded": "F to 1 Mo; Si to 3 Mo; H to 1 Mo"}, "after": {"eV_against_the_top_on_the_structures_mesh": -0.13, "parting_Si2–H3_Å": 2.88, "bonded": "F to 1 Mo; Si to 3 Mo; H to 3 Mo"}}, "at_the_top": {"bonds_to_the_slab_Å": {"F1–Mo(s)": [2.48], "Si2–Mo(s)": [2.51, 2.53, 2.85], "H3–Mo(s)": [1.84]}, "own_bonds_Å": {"F1–Si2": 1.68, "Si2–F4": 1.6}, "bader_charge_e": -0.67, "bader_charges_e": {"F1": -0.87, "Si2": 1.46, "H3": -0.41, "F4": -0.85}, "work_function_eV": {"clean": 4.84, "with_it": 5.17}, "d_band_centre_of_the_bonded_atoms_when_clean_eV": -0.21, "largest_move_of_a_slab_atom_Å": 0.08, "wavenumbers_cm-1": "325i 71 93 98 162 200 227 359 523 665 851 1485", "structure_Å": "F1 0.00 0.00 2.44; Si2 0.05 1.63 2.04; H3 1.99 1.30 1.50; F4 0.18 2.26 3.51; Mo(s) -0.42 -0.32 0.02; Mo(s) -1.34 2.31 0.06; Mo(s) 1.44 2.28 0.03"}}, "run_times": ["a search for a fragment's poses with the learned potential PET-MAD (68 atoms): 154 s on 16 vCPUs (AMD EPYC).", "a search for a step's saddles with the learned potential PET-MAD (68 atoms): 371 s on 16 vCPUs (AMD EPYC).", "rev-vdW-DF2 search for a saddle and its ends in our DFT code, with the learned potential PET-MAD choosing the steps (68 atoms): 636 s on 16 vCPUs (AMD EPYC).", "rev-vdW-DF2 relaxation of a slab in our DFT code (64 atoms): 29 s on 16 vCPUs (AMD EPYC).", "rev-vdW-DF2 single point on a slab in our DFT code, with a search for lower electronic states, 3 runs (64 to 68 atoms): 19 to 242 s each on 16 vCPUs (AMD EPYC).", "r²SCAN+rVV10 single point on a slab in our DFT code, with a search for lower electronic states, 2 runs (64 to 68 atoms): 123 to 150 s each on 16 vCPUs (AMD EPYC).", "optB88-vdW single point on a slab in our DFT code, with a search for lower electronic states, 2 runs (64 to 68 atoms): 37 to 46 s each on 16 vCPUs (AMD EPYC).", "RPBE single point on a slab in our DFT code, with a search for lower electronic states, 2 runs (64 to 68 atoms): 32 to 33 s each on 16 vCPUs (AMD EPYC).", "rev-vdW-DF2 force constants of an adsorbate by finite differences in our DFT code (68 atoms): 224 s on 16 vCPUs (AMD EPYC)."]}